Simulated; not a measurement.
{"reaction": "Ni(dmp)2 → Ni(dmp) + dmp", "what": "Loss of dmp from bis(3-dimethylaminopropyl)nickel as a radical, in the gas", "ligands": {"dmp": "3-dimethylaminopropyl"}, "about": "Each species is calculated as one uncharged molecule in vacuum, in its lowest form found, whatever its form in a real solid, liquid or vapour. Molecules are chosen to fill series, and some have never been made.", "series": ["Loss of dmp from M(dmp)2 as a radical, in the gas", "Loss of X from NiX2 as a radical, in the gas"], "method": {"program": "The DFT code, in Gaussian basis sets, with all electrons and scalar relativity (X2C).", "structures": "Shapes, conformers and spins were searched with the learned potential OrbMol-v2. The lowest few of each spin were then relaxed in PBE0-D3(BJ), which also gave the harmonic vibrations. That used x2c-TZVPPall on C and H, and the energies' basis on other atoms.", "energies": "Single points on those structures, each with a search for lower electronic states, in x2c-TZVPPall (quadruple zeta from K on) with added diffuse functions, and with no counterpoise correction. Open shells are unrestricted, and so is a singlet where that lowers it. Each species has the spin that is lowest in ωB97M-V, which is the main method. ωB97M(2) is a double hybrid. Its second-order term can fail badly for a partly filled d shell, above all in the first row.", "CCSD(T)": "On restricted Hartree–Fock orbitals, in x2c-TZVPPall, plus MP2's change on going to x2c-QZVPPall with added diffuse functions. Hf to Hg instead have cc-pwCVTZ-PP and cc-pwCVQZ-PP, with core potentials. The valence is correlated, with any shells just under it, and the rest is frozen. It isn't extrapolated to a complete basis.", "thermal_terms": "An ideal gas at 1 bar, of rigid rotors with PBE0-D3(BJ)'s unscaled harmonic vibrations. The entropy of modes under about 100 cm⁻¹ is damped by Grimme's formula. Only one conformer counts, so entropies and free energies of floppy molecules are rough. All the methods share these terms, and the spin–orbit shift.", "charges_and_bond_orders": "Intrinsic charges and spin populations come from the DFT code's own form of intrinsic atomic orbitals, and bond orders are Wiberg–Mayer indices in similar orbitals.", "spin_orbit_coupling": "Only degenerate radicals' first-order lowering is counted, from their PBE0 orbitals, or for a free atom from the DFT code's built-in PBE atom."}, "check_against_measurements": "This reaction counts as unchecked, as the check had too few cases like it. On 30 measured transition metals' bond enthalpies (nearly all to F, Cl or methyl, and none of them to Zr or Hf), ωB97M-V is off by a mean of 18 kJ/mol (4.8%), and passes the marks that were set beforehand.", "check_of_the_search": "Of 139 random reactions that were searched again, with 2.5 times the effort and other random starts, 0 of 263 species and 2 of 32 saddles came out over 4 kJ/mol lower. The largest fall in a barrier was 41 kJ/mol (13%). The reaction enthalpies moved by a mean of 0.1 kJ/mol (0.04%). That leaves out 1 whose repeat hadn't ended.", "doubts": ["Some of these results are doubtful; see the notes after them."], "products_less_reactants": {"enthalpy_at_298_K_kJ_per_mol": {"ωB97M-V": 295.6, "PBE0-D3(BJ)": 282.1, "r²SCAN-D4": 312.8, "ωB97M(2)": 371.3, "CCSD(T)": 348.6}, "agreement": "The 5 values agree on its sign. They span 89 kJ/mol, or 30% of ωB97M-V's.", "its_parts_kJ_per_mol": {"ωB97M-V electronic energy": 311.8, "spin–orbit shift": 0.0, "PBE0-D3(BJ) zero-point energy": -21.6, "heating to 298 K": 5.4}, "PBE0-D3(BJ)_entropy_at_298_K_J_per_mol_K": 254, "ωB97M-V_Gibbs_energy_at_1_bar_kJ_per_mol": {"298 K": 220, "500 K": 168, "700 K": 116}, "D3(BJ)_dispersion's_part_of_PBE0's_value_kJ_per_mol": 31.6}, "the_broken_bond_in_PBE0-D3(BJ)": {"ligand": "dmp", "binds": "by 2 of its 2 possible donor atoms", "distances_Å": {"Ni–C": 1.906, "Ni–N": 2.108}, "sum_of_those_bonds'_orders": 0.89, "ligand's_intrinsic_charge_e": -0.3, "ligand's_Bader_charge_e": -0.27, "electronic_energy_to_part_the_unrelaxed_fragments_kJ_per_mol": 367, "their_relaxation_afterwards_kJ_per_mol": {"the rest": -16, "the ligand": -52}}, "ceilings_on_the_rate": {"method": "A rough ceiling, as no path was searched: the equilibrium constant, times the rate at which the two products would rejoin if every collision of hard spheres 5 Å across did so, and at most kT/h. A barrier to rejoining, a change of spin or the need to line up makes the real rate lower, perhaps by powers of ten. It's the forward rate alone, in the high-pressure limit, so a small molecule at a reactor's pressure can be far slower, and a surface far faster. The rates aren't checked against measurements, and an error of 10 kJ/mol changes one 8-fold at 300 °C. The methods share their entropies, whose error can be tenfold too, and isn't in the spread.", "200 °C": {"log10_of_the_rate_per_s": {"ωB97M-V": -9.6, "PBE0-D3(BJ)": -8.1, "r²SCAN-D4": -11.5, "ωB97M(2)": -17.9, "CCSD(T)": -15.4}, "spread_across_methods_in_powers_of_ten": 9.8, "in_ωB97M-V": {"set_by": "the products' parting", "ΔH_kJ_per_mol": 296, "log10_of_the_prefactor_of_exp(−ΔH/RT)_per_s": 23.1}}, "300 °C": {"log10_of_the_rate_per_s": {"ωB97M-V": -3.9, "PBE0-D3(BJ)": -2.7, "r²SCAN-D4": -5.5, "ωB97M(2)": -10.8, "CCSD(T)": -8.7}, "spread_across_methods_in_powers_of_ten": 8.1, "in_ωB97M-V": {"set_by": "the products' parting", "ΔH_kJ_per_mol": 295, "log10_of_the_prefactor_of_exp(−ΔH/RT)_per_s": 23.0}}, "400 °C": {"log10_of_the_rate_per_s": {"ωB97M-V": 0.1, "PBE0-D3(BJ)": 1.1, "r²SCAN-D4": -1.3, "ωB97M(2)": -5.8, "CCSD(T)": -4.0}, "spread_across_methods_in_powers_of_ten": 6.9, "in_ωB97M-V": {"set_by": "the products' parting", "ΔH_kJ_per_mol": 294, "log10_of_the_prefactor_of_exp(−ΔH/RT)_per_s": 22.9}}}, "species": [{"species": "Ni(dmp)2", "name": "bis(3-dimethylaminopropyl)nickel", "formula": "C10H24N2Ni", "spin": "singlet", "spins_tried": ["singlet", "triplet"], "starts_relaxed": {"by the learned potential": 66, "by DFT, until clearly higher": 4}, "in_PBE0-D3(BJ)": {"bonds_to_the_centre": [{"ligand": "dmp", "count": 2, "binds": "by 2 of its 2 possible donor atoms", "distances_Å": {"Ni–C": 1.907, "Ni–N": 2.106}, "sum_of_those_bonds'_orders": 0.89, "ligand's_intrinsic_charge_e": -0.3}], "angles_degrees": {"C–Ni–C": [87], "C–Ni–N": [86, 173], "N–Ni–N": [101]}, "centre's_charge_e": {"intrinsic": 0.59, "Bader": 0.55}, "dipole_moment_D": 5.11, "highest_filled_level_eV": -4.61, "orbital_gap_eV": 4.25, "zero_point_energy_kJ_per_mol": 886.9, "entropy_at_298_K_J_per_mol_K": 502, "strongest_harmonic_infrared_bands_[cm⁻¹,km/mol]": [[2981, 72], [2991, 193], [3001, 220], [3015, 222], [3085, 159]], "atoms_Å": "Ni 0.000 0.000 0.000; C 0.707 -0.923 1.511; C -0.283 -1.957 2.020; C -1.654 -1.346 1.898; N -1.860 -0.837 0.526; C -3.051 0.004 0.543; C -2.084 -1.964 -0.380; H 0.862 -0.157 2.285; H 1.684 -1.370 1.314; H -0.228 -2.881 1.435; H -0.116 -2.254 3.063; H -1.716 -0.484 2.567; H -2.473 -2.033 2.158; H -3.301 0.342 -0.460; H -2.874 0.874 1.176; H -3.916 -0.547 0.938; H -1.192 -2.585 -0.426; H -2.299 -1.599 -1.381; H -2.931 -2.577 -0.040; C 1.785 0.571 -0.350; C 1.797 1.742 -1.318; C 0.721 1.477 -2.337; N -0.557 1.178 -1.657; C -1.120 2.417 -1.120; C -1.469 0.634 -2.656; H 2.285 -0.290 -0.814; H 2.341 0.801 0.562; H 1.603 2.686 -0.800; H 2.755 1.877 -1.836; H 0.990 0.586 -2.910; H 0.569 2.302 -3.050; H -0.463 2.820 -0.352; H -2.090 2.219 -0.670; H -1.246 3.167 -1.914; H -1.578 1.322 -3.506; H -1.083 -0.316 -3.024; H -2.457 0.472 -2.230"}}, {"species": "Ni(dmp)", "name": "(3-dimethylaminopropyl)nickel", "formula": "C5H12NNi", "spin": "doublet", "⟨S²⟩_in_ωB97M-V": 0.77, "spins_tried": ["doublet", "quartet"], "starts_relaxed": {"by the learned potential": 30, "by DFT, until clearly higher": 2}, "in_PBE0-D3(BJ)": {"bonds_to_the_centre": [{"ligand": "dmp", "count": 1, "binds": "by 2 of its 2 possible donor atoms", "distances_Å": {"Ni–C": 1.925, "Ni–N": 2.05}, "sum_of_those_bonds'_orders": 1.03, "ligand's_intrinsic_charge_e": -0.36}], "angles_degrees": {"C–Ni–N": [96]}, "centre's_charge_e": {"intrinsic": 0.36, "Bader": 0.32}, "centre's_intrinsic_spin_population": 0.92, "dipole_moment_D": 3.82, "highest_filled_level_eV": -4.39, "orbital_gap_eV": 3.5, "zero_point_energy_kJ_per_mol": 438.8, "entropy_at_298_K_J_per_mol_K": 387, "strongest_harmonic_infrared_bands_[cm⁻¹,km/mol]": [[630, 24], [1501, 26], [3000, 255], [3029, 51], [3095, 66]], "atoms_Å": "Ni 0.000 0.000 0.000; C -1.912 -0.225 0.017; C -2.213 -0.085 -1.475; C -1.103 -0.688 -2.333; N 0.224 -0.108 -2.035; C 1.284 -0.965 -2.550; C 0.345 1.229 -2.608; H -2.469 0.503 0.611; H -2.182 -1.224 0.378; H -2.340 0.970 -1.738; H -3.147 -0.578 -1.776; H -1.033 -1.756 -2.113; H -1.312 -0.580 -3.407; H 1.212 -1.085 -3.640; H 2.257 -0.530 -2.315; H 1.218 -1.947 -2.084; H 1.323 1.646 -2.367; H 0.233 1.201 -3.701; H -0.419 1.883 -2.190"}}, {"species": "dmp", "name": "3-dimethylaminopropyl radical", "formula": "C5H12N", "smiles": "[CH2]CCN(C)C", "spin": "doublet", "⟨S²⟩_in_ωB97M-V": 0.753}], "notes_on_the_results": {"doubts": ["ωB97M-V's reaction energy is 53 kJ/mol below CCSD(T)'s 365 (both electronic), so the main value is unsure.", "The reaction energy by ωB97M(2) lies 58 kJ/mol outside the range of ωB97M-V, PBE0-D3(BJ) and r²SCAN-D4. Either side may be wrong, as where one determinant describes a species badly.", "The DFT code warned of Ni(dmp) in CCSD(T) (large singles), so that method's value is less sure."]}, "run_times": ["search over shapes, conformers and spins, with the learned potential OrbMol-v2, 3 runs (18 to 37 atoms): 28 to 541 s each on 4 vCPUs (AMD EPYC).", "PBE0-D3(BJ) relaxations and vibrations, in the DFT code (37 atoms): 1,514 s on 16 vCPUs (AMD EPYC).", "single points in four functionals, with PBE0's charges and bond orders, in the DFT code (37 atoms): 958 s on 16 vCPUs (AMD EPYC).", "PBE0-D3(BJ) relaxations and vibrations, in the DFT code, 2 runs (18 to 19 atoms): 72 to 439 s each on 8 vCPUs (AMD EPYC).", "single points in four functionals, with PBE0's charges and bond orders, in the DFT code, 2 runs (18 to 19 atoms): 45 to 531 s each on 8 vCPUs (AMD EPYC).", "CCSD(T) in a triple-zeta basis, and MP2 in a quadruple-zeta one, in the DFT code (37 atoms): 127 s on one H200.", "CCSD(T) in a triple-zeta basis, and MP2 in a quadruple-zeta one, in the DFT code, in which at least one calculation stopped for want of memory (19 atoms): 682 s on 16 vCPUs (AMD EPYC).", "CCSD(T) in a triple-zeta basis, and MP2 in a quadruple-zeta one, in the DFT code (19 atoms): 3,016 s on 32 vCPUs (AMD EPYC).", "CCSD(T) in a triple-zeta basis, and MP2 in a quadruple-zeta one, in the DFT code (18 atoms): 506 s on 16 vCPUs (AMD EPYC).", "PBE0-D3(BJ) single points of the two unrelaxed fragments, in the DFT code (19 atoms): 19 s on 8 vCPUs (AMD EPYC)."]}